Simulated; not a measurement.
{"case": "H as an interstitial at the interface of SiO₂ on Si(110), graded model", "method": "The results below are calculated by density functional theory, and not measured. Each follows the name of its functional. The learned potential PET-MAD relaxed 332 starting structures. From its lowest, the roomiest holes and displacements of the best, r²SCAN in our DFT code (PAW, 500 eV, Gaussian smearing of 0.1 eV) relaxed 37 to 0.02 eV/Å on a shifted 3×3 k-mesh, and gave the listed sites' values on 6×5. The slab has a dipole correction. Its two ends are held, at the distance that PET-MAD's relaxation or else the clean cell gave, unless r²SCAN's stress across it was over 0.3 GPa and so reset that. HSE06, also in our DFT code, ran on the whole cell at r²SCAN's structures. Its value is its difference from r²SCAN on 3×3, added to r²SCAN's. Taking that on 2×2 instead moves the energies and shifts that are given by up to 0.01 eV. For the lower density, only each region's lowest site, and any undistorted rival of a distorted one, were relaxed again by r²SCAN in a wider cell, with spin where they had it and values on 3×3. The meshes leave a change of under about 0.03 eV between the densities unresolved. A site has spin only where a moment is given, but HSE06 also allows it on the others that have no wide gap. Nothing has spin–orbit coupling.", "check_against_measurements": "This method failed its check against measurements: at Si/SiO₂, r²SCAN missed six segregation energies from silicon's interior by 0.46 eV (root mean square), binding all five donors and acceptors 0.4 to 0.5 eV too weakly, and HSE06 did no better. Four energies that involve the oxide's interior put the dopant 2.5 to 4.6 eV too high there, and five potential steps missed measured changes in the band offset, mostly at unknown densities of dopant, by 1.06 eV, against 0.64 eV for guessing no change. No measurement tested the offsets themselves, which site is lowest, or any interface but SiO₂ on Si and on SiC.", "numerical_checks": "In 13 cases at insulators, r²SCAN single points in VASP came within 0.06 eV of our DFT code's for one segregation energy each and any shift, and a finer k-mesh moved those by up to 0.03 eV. A longer search found one lower site for that energy, of N by 0.18 eV, and a form of Se in Si that only a dense sheet can take.", "limits": "This is one ordered interface at 0 K, with one dopant atom in each cell. It has no steps, dislocations, vacancies, clusters or second phases, which can dominate a real sample, and nothing tests whether so much of the dopant would dissolve.", "interface": "Calculated figures here are r²SCAN's, unless another method is named. The slab has 30 Å of Si(110), at r²SCAN's lattice constant (a = 5.444 Å), under 16 Å of SiO₂. The oxide is one small network of SiO₄ tetrahedra, of about 2.3 g/cm³ on average, which stands in for the glass but repeats with the cell. The middle of its widest cage is about 2.9 Å from the nearest atom. No bond dangles, and hydrogen closes both outer faces. The cell has six Si atoms that bond both to O and to the semiconductor, with which they are counted. They lie over 1.9 Å of height, and of them four have one O neighbour and two have three O neighbours. Three O atoms each bridge two of them. It is from 176 networks that were annealed by switching bonds under a model of springs. Of the denser ones with this bonding, the learned potential PET-MAD picked and annealed four of low energy, and r²SCAN's energies chose among those. A real interface has many local structures, and this is only one. It was relaxed in r²SCAN with its top free, and its outer atoms at both ends are held from then on. Two dozen coolings of 3 ps with PET-MAD, which began at 700 to 1900 K, all returned to it.", "definitions": "The segregation energy is that of the cell with H on the lowest site found at the interface, less that with it on the lowest found in one side's interior, both as an interstitial. It is negative where the dopant prefers the interface, which reaches from about 4.1 Å under the boundary to 3.4 Å over it. The boundary is the height at which Si, below, meets SiO₂. The energies in sites count from that lowest site at the interface. Every cell is neutral and has one dopant, so in an interior too the dopants form a sheet. Its carriers can pass to the other side, 1 to 2 nm away, so that reference isn't a bulk crystal's at a set Fermi level. The shift, or potential step, is the rise that the dopant gives to the bands of SiO₂ against those of Si, from the electrostatic potential at each side's deep atoms. H was also tried in place of O or Si, with DFT only where the potential put that near the lowest. Sites that replace different atoms are compared at the chemical potentials that the crystals Si and SiO₂ set, which is the oxygen-poor limit, with silica or germania in the quartz form.", "warnings": ["Some of these results are doubtful; see the notes after them."], "dopant_density_in_1e14_per_cm2": 1.59, "segregation_energy_eV": {"from the interior of Si": {"r2SCAN": -0.7, "HSE06": -0.81}, "from the interior of SiO₂": {"r2SCAN": null, "HSE06": null}}, "potential_step_eV": {"r2SCAN": -0.13, "HSE06": -0.13}, "lowest_site_at_the_interface": {"relaxed_in": "r2SCAN", "place": "the interface", "sort": "as an interstitial", "height_over_the_boundary_A": 0.1, "neighbours": "1 Si at 1.48 Å", "moment_muB": {"r2SCAN": 1.0}}, "partition_energy_eV": {"inside SiO₂ less inside Si": {"r2SCAN": null, "HSE06": null}}, "at_a_lower_density_in_r2SCAN": {"dopant_density_in_1e14_per_cm2": 0.8, "segregation_energy_eV": {"from the interior of Si": -0.7, "from the interior of SiO₂": null}, "potential_step_eV": -0.08, "neighbours_at_the_interface": "1 Si at 1.48 Å"}, "over_all_sorts_of_site_in_r2SCAN": {"lowest_sort": {"at the interface": "in place of O", "inside Si": "as an interstitial"}, "segregation_energy_eV": {"from the interior of Si": -1.23}, "potential_step_eV": -0.08}, "sites": [{"relaxed_in": "r2SCAN", "place": "the interior of Si", "sort": "as an interstitial", "height_over_the_boundary_A": -14.7, "neighbours": "2 Si at 1.60 to 1.61 Å", "counts_as_the_interface": false, "energy_eV": {"r2SCAN": 0.75}}, {"relaxed_in": "r2SCAN", "place": "the interior of Si", "sort": "as an interstitial", "height_over_the_boundary_A": -13.7, "neighbours": "2 Si at 1.62 to 1.63 Å", "counts_as_the_interface": false, "energy_eV": {"r2SCAN": 0.7, "HSE06": 0.81}}, {"relaxed_in": "r2SCAN", "place": "the interface", "sort": "as an interstitial", "height_over_the_boundary_A": -2.3, "neighbours": "2 Si at 1.60 to 1.78 Å", "moment_muB": {"r2SCAN": 0.9}, "counts_as_the_interface": true, "energy_eV": {"r2SCAN": 0.32}, "potential_step_eV": {"r2SCAN": -0.29}}, {"relaxed_in": "r2SCAN", "place": "the interface", "sort": "as an interstitial", "height_over_the_boundary_A": -1.0, "neighbours": "2 Si at 1.62 to 1.68 Å", "counts_as_the_interface": true, "energy_eV": {"r2SCAN": 0.5}, "potential_step_eV": {"r2SCAN": -0.64}}, {"relaxed_in": "r2SCAN", "place": "the interface", "sort": "as an interstitial", "height_over_the_boundary_A": -0.1, "neighbours": "1 Si at 1.51 Å", "moment_muB": {"r2SCAN": 1.0}, "counts_as_the_interface": true, "energy_eV": {"r2SCAN": 0.4}, "potential_step_eV": {"r2SCAN": 0.03}}, {"relaxed_in": "r2SCAN", "place": "the interface", "sort": "in place of O", "height_over_the_boundary_A": 0.0, "neighbours": "1 Si at 1.50 Å", "replaces_atom": 137, "moved_off_that_site_A": 0.4, "moment_muB": {"r2SCAN": 1.0}, "counts_as_the_interface": true, "energy_eV": {"r2SCAN": -0.54, "HSE06": -0.51}, "potential_step_eV": {"r2SCAN": -0.08, "HSE06": -0.08}}, {"relaxed_in": "r2SCAN", "place": "the interface", "sort": "as an interstitial", "height_over_the_boundary_A": 0.1, "neighbours": "1 Si at 1.48 Å", "moment_muB": {"r2SCAN": 1.0}, "counts_as_the_interface": true, "energy_eV": {"r2SCAN": 0.0, "HSE06": 0.0}, "potential_step_eV": {"r2SCAN": -0.13, "HSE06": -0.13}}, {"relaxed_in": "r2SCAN", "place": "the interior of SiO₂", "sort": "in place of O", "height_over_the_boundary_A": 8.6, "neighbours": "1 Si at 1.47 Å", "replaces_atom": 164, "moved_off_that_site_A": 0.7, "largest_move_of_another_atom_A": 0.6, "moment_muB": {"r2SCAN": 1.0}, "counts_as_the_interface": false, "energy_eV": {"r2SCAN": 1.29}}, {"relaxed_in": "r2SCAN", "place": "the interior of SiO₂", "sort": "as an interstitial", "height_over_the_boundary_A": 9.5, "neighbours": "none within bonding distance", "moment_muB": {"r2SCAN": 1.0}, "counts_as_the_interface": false, "energy_eV": {"r2SCAN": 1.33, "HSE06": 1.33}}, {"relaxed_in": "r2SCAN", "place": "the interior of SiO₂", "sort": "as an interstitial", "height_over_the_boundary_A": 10.8, "neighbours": "none within bonding distance", "moment_muB": {"r2SCAN": 1.0}, "counts_as_the_interface": false, "energy_eV": {"r2SCAN": 1.34}}], "change_in_an_electrons_potential_energy": {"about": "In r²SCAN, with the dopant on that lowest site: the median over the other atoms in slices of 4 Å, against the deep atoms of Si.", "height_over_the_boundary_A": [-29, -25, -21, -18, -14, -10, -6, -2, 2, 6, 10, 14], "eV": [0.0, 0.0, 0.0, 0.0, 0.0, -0.01, -0.02, -0.01, -0.13, -0.14, -0.13, -0.13]}, "why_null": ["For r²SCAN's segregation energy from SiO₂, HSE06's segregation energy from SiO₂, r²SCAN's partition energy, HSE06's partition energy and the lower density's energy from SiO₂: such values for the interior of SiO₂ missed measurements by 2.5 eV or more, so the calculated energies in the oxide are given only in sites."], "structures": {"about": "Cartesian positions in Å, both relaxed in r²SCAN. The doped one has the lowest site at the interface, and began from PET-MAD's relaxed structure. Atoms count from 1.", "cell": [[6.668, 0.0, 0.0], [0.0, 9.4299, 0.0], [0.0, 0.0, 60.9979]], "boundary_z": 37.82, "held_atoms": [91, 92, 93, 94, 95, 96, 97, 98, 99, 100, 101, 102, 118, 120, 124, 126, 127, 128, 129, 130, 133, 145, 156, 165], "clean": ["Si 0.567 1.468 48.106", "Si 3.583 3.421 53.250", "Si 2.363 8.650 47.657", "Si 4.360 9.141 45.310", "Si 5.279 6.269 39.639", "Si 2.171 5.567 36.552", "Si 3.274 2.391 34.633", "Si 5.557 3.110 34.696", "Si 3.353 0.015 34.574", "Si 1.094 6.248 34.591", "Si 5.528 5.514 34.767", "Si 1.155 8.598 34.629", "Si 2.209 3.135 32.686", "Si 4.441 6.265 32.781", "Si 4.466 8.627 32.688", "Si 2.220 5.480 32.687", "Si 0.011 0.001 32.736", "Si 6.649 2.363 32.731", "Si 5.549 5.493 30.831", "Si 5.548 3.136 30.798", "Si 1.115 8.644 30.801", "Si 1.103 6.286 30.785", "Si 3.342 9.411 30.773", "Si 3.331 2.338 30.779", "Si 4.442 6.275 28.891", "Si 4.449 8.631 28.855", "Si 0.001 9.424 28.873", "Si 2.218 3.134 28.862", "Si 2.218 5.494 28.866", "Si 6.663 2.351 28.872", "Si 3.331 2.349 26.940", "Si 5.553 3.135 26.946", "Si 3.334 9.421 26.936", "Si 1.108 6.279 26.943", "Si 5.553 5.492 26.959", "Si 1.111 8.637 26.946", "Si 2.220 3.136 25.016", "Si 4.443 6.279 25.029", "Si 4.444 8.636 25.014", "Si 2.220 5.494 25.019", "Si 6.666 9.423 25.021", "Si 6.665 2.350 25.020", "Si 5.554 5.494 23.101", "Si 5.554 3.136 23.095", "Si 1.110 8.638 23.095", "Si 1.109 6.280 23.094", "Si 3.332 9.423 23.091", "Si 3.332 2.350 23.093", "Si 4.443 6.280 21.173", "Si 4.444 8.638 21.168", "Si 6.666 9.424 21.170", "Si 2.221 3.137 21.169", "Si 2.220 5.495 21.170", "Si 6.666 2.352 21.170", "Si 3.332 2.352 19.244", "Si 5.555 3.138 19.245", "Si 3.332 9.424 19.244", "Si 1.109 6.282 19.245", "Si 5.555 5.495 19.247", "Si 1.110 8.639 19.245", "Si 2.221 3.139 17.319", "Si 4.444 6.282 17.321", "Si 4.444 8.639 17.319", "Si 2.221 5.496 17.320", "Si 6.666 9.426 17.320", "Si 6.666 2.353 17.320", "Si 5.555 5.497 15.396", "Si 5.555 3.140 15.395", "Si 1.110 8.640 15.395", "Si 1.110 6.283 15.395", "Si 3.333 9.426 15.395", "Si 3.333 2.354 15.395", "Si 4.444 6.284 13.471", "Si 4.444 8.641 13.470", "Si 6.667 9.427 13.471", "Si 2.222 3.140 13.470", "Si 2.222 5.498 13.471", "Si 6.667 2.355 13.471", "Si 3.334 2.355 11.547", "Si 5.555 3.142 11.547", "Si 3.333 9.428 11.547", "Si 1.110 6.285 11.547", "Si 5.556 5.499 11.547", "Si 1.111 8.642 11.547", "Si 2.221 3.143 9.626", "Si 4.444 6.286 9.626", "Si 4.446 8.642 9.626", "Si 2.223 5.499 9.626", "Si 6.666 9.430 9.626", "Si 0.001 2.356 9.626", "Si 5.557 5.501 7.713", "Si 5.557 3.143 7.713", "Si 1.111 8.644 7.713", "Si 1.111 6.287 7.713", "Si 3.334 0.000 7.713", "Si 3.334 2.357 7.713", "H 4.857 5.996 6.500", "H 6.257 2.648 6.500", "H 0.411 9.139 6.500", "H 1.811 5.792 6.500", "H 4.034 8.935 6.500", "H 2.634 2.852 6.500", "Si 6.418 1.852 45.154", "Si 0.259 4.402 48.715", "Si 2.346 7.737 43.420", "Si 0.923 7.784 38.429", "Si 4.346 6.399 36.691", "Si 4.501 8.812 36.525", "Si 3.590 4.908 43.981", "Si 5.688 4.008 41.790", "Si 1.596 2.778 43.025", "Si 2.206 3.159 36.647", "Si 0.143 9.240 36.651", "Si 5.937 0.711 50.585", "Si 6.625 2.201 36.651", "Si 3.734 1.757 40.960", "Si 3.093 8.274 40.574", "Si 1.174 1.818 52.686", "Si 0.315 7.496 45.558", "Si 0.372 7.428 51.647", "Si 2.491 6.385 49.655", "Si 5.752 4.823 45.959", "Si 5.042 5.104 50.980", "Si 3.822 0.589 52.675", "Si 3.871 2.070 37.960", "H 0.418 1.732 53.941", "H 3.541 4.177 54.505", "H 4.339 8.832 53.365", "H 0.593 7.793 53.045", "O 2.201 0.548 52.576", "O 5.015 1.116 44.850", "O 0.981 3.002 48.362", "O 2.069 3.185 52.666", "O 5.935 1.126 49.021", "O 5.844 4.786 47.569", "O 6.095 4.271 50.087", "O 3.858 0.455 37.638", "O 2.616 3.622 43.957", "O 5.730 4.968 40.485", "O 2.706 6.184 43.600", "O 0.297 1.226 46.535", "O 1.432 5.500 48.815", "O 6.576 8.674 50.731", "O 1.759 0.462 48.503", "O 5.826 6.357 51.617", "O 5.037 2.548 41.501", "O 6.431 7.404 39.507", "O 0.169 1.768 51.427", "O 3.801 5.553 50.061", "O 0.154 5.900 45.423", "O 2.452 1.995 41.908", "O 3.427 9.274 46.617", "O 2.141 8.436 39.276", "O 6.182 3.418 45.329", "O 4.240 5.125 45.458", "O 4.500 4.187 52.180", "O 5.511 8.101 45.724", "O 1.756 6.862 51.020", "O 5.438 2.569 37.777", "O 0.974 8.060 44.201", "O 3.535 8.634 44.030", "O 4.030 6.973 40.387", "O 2.147 8.062 41.863", "O 1.219 7.853 46.839", "O 4.214 1.937 53.514", "O 4.800 4.745 42.921", "O 0.532 3.767 42.305", "O 4.002 0.166 40.816", "O 3.408 2.334 39.487", "O 2.989 7.616 48.728", "O 1.357 6.344 37.779", "O 4.891 5.794 38.137", "O 4.431 0.701 51.171", "O 0.819 1.691 43.951"], "doped": ["Si 0.590 1.449 48.119", "Si 3.583 3.422 53.251", "Si 2.391 8.633 47.680", "Si 4.396 9.117 45.357", "Si 5.363 6.097 39.748", "Si 2.271 5.582 36.504", "Si 3.290 2.509 34.524", "Si 5.530 3.350 34.546", "Si 3.348 0.144 34.442", "Si 1.140 6.377 34.568", "Si 5.539 5.721 34.688", "Si 1.172 8.726 34.411", "Si 2.214 3.277 32.589", "Si 4.454 6.433 32.686", "Si 4.465 8.778 32.554", "Si 2.233 5.626 32.624", "Si 0.008 0.139 32.557", "Si 6.654 2.509 32.627", "Si 5.561 5.627 30.742", "Si 5.557 3.269 30.690", "Si 1.116 8.779 30.642", "Si 1.117 6.420 30.702", "Si 3.339 9.556 30.647", "Si 3.335 2.480 30.676", "Si 4.452 6.401 28.796", "Si 4.452 8.757 28.739", "Si 0.003 9.550 28.727", "Si 2.224 3.263 28.756", "Si 2.225 5.620 28.776", "Si 6.669 2.477 28.762", "Si 3.337 2.464 26.836", "Si 5.559 3.252 26.837", "Si 3.337 9.535 26.820", "Si 1.115 6.394 26.845", "Si 5.559 5.608 26.860", "Si 1.116 8.751 26.816", "Si 2.226 3.239 24.910", "Si 4.449 6.383 24.926", "Si 4.449 8.740 24.903", "Si 2.225 5.597 24.921", "Si 6.670 9.527 24.897", "Si 6.670 2.455 24.914", "Si 5.559 5.587 22.999", "Si 5.559 3.230 22.988", "Si 1.114 8.730 22.980", "Si 1.114 6.372 22.992", "Si 3.337 9.515 22.980", "Si 3.337 2.443 22.989", "Si 4.448 6.362 21.070", "Si 4.448 8.719 21.061", "Si 6.670 9.505 21.057", "Si 2.225 3.219 21.063", "Si 2.225 5.576 21.069", "Si 6.670 2.433 21.066", "Si 3.336 2.422 19.142", "Si 5.559 3.208 19.140", "Si 3.336 9.494 19.136", "Si 1.114 6.351 19.142", "Si 5.559 5.565 19.146", "Si 1.114 8.709 19.138", "Si 2.225 3.197 17.216", "Si 4.448 6.341 17.219", "Si 4.448 8.698 17.216", "Si 2.225 5.555 17.220", "Si 6.670 9.484 17.213", "Si 6.670 2.412 17.218", "Si 5.558 5.544 15.296", "Si 5.559 3.187 15.292", "Si 1.113 8.687 15.293", "Si 1.114 6.330 15.293", "Si 3.336 9.473 15.291", "Si 3.336 2.401 15.294", "Si 4.447 6.320 13.370", "Si 4.447 8.677 13.370", "Si 6.670 9.463 13.368", "Si 2.225 3.176 13.369", "Si 2.224 5.534 13.372", "Si 6.670 2.390 13.371", "Si 3.336 2.379 11.449", "Si 5.558 3.166 11.447", "Si 3.335 9.453 11.446", "Si 1.112 6.309 11.447", "Si 5.559 5.523 11.450", "Si 1.114 8.666 11.448", "Si 2.224 3.156 9.527", "Si 4.446 6.299 9.527", "Si 4.449 8.655 9.530", "Si 2.226 5.512 9.530", "Si 6.669 9.443 9.526", "Si 0.004 2.368 9.530", "Si 5.557 5.501 7.616", "Si 5.557 3.143 7.616", "Si 1.111 8.644 7.616", "Si 1.111 6.287 7.616", "Si 3.334 0.000 7.616", "Si 3.334 2.357 7.616", "H 4.857 5.996 6.403", "H 6.257 2.648 6.403", "H 0.411 9.139 6.403", "H 1.811 5.792 6.403", "H 4.034 8.935 6.403", "H 2.634 2.852 6.403", "Si 6.465 1.809 45.154", "Si 0.275 4.376 48.723", "Si 2.390 7.677 43.468", "Si 1.062 7.375 38.722", "Si 4.407 6.540 36.690", "Si 4.449 8.936 36.405", "Si 3.618 4.826 43.963", "Si 5.663 3.849 41.798", "Si 1.607 2.685 42.974", "Si 2.234 3.215 36.546", "Si -0.033 9.633 36.129", "Si 5.938 0.709 50.585", "Si 6.569 2.472 36.461", "Si 3.744 1.668 40.939", "Si 3.244 8.144 40.653", "Si 1.174 1.818 52.686", "Si 0.344 7.462 45.580", "Si 0.372 7.428 51.647", "Si 2.494 6.367 49.664", "Si 5.779 4.763 45.956", "Si 5.049 5.098 50.981", "Si 3.822 0.589 52.675", "Si 3.876 2.137 37.914", "H 0.418 1.732 53.941", "H 3.541 4.177 54.505", "H 4.339 8.833 53.365", "H 0.593 7.793 53.045", "O 2.201 0.548 52.576", "O 5.047 1.088 44.878", "O 1.013 2.978 48.390", "O 2.069 3.185 52.666", "O 5.943 1.119 49.019", "O 5.858 4.720 47.566", "O 6.107 4.264 50.094", "O 3.853 0.528 37.582", "O 2.650 3.538 43.873", "O 5.561 4.630 40.385", "O 2.736 6.119 43.636", "O 0.348 1.204 46.543", "O 1.434 5.490 48.814", "O 6.578 8.673 50.732", "O 1.767 0.431 48.530", "O 5.826 6.357 51.617", "O 5.015 2.378 41.635", "O 6.754 6.911 39.920", "O 0.169 1.766 51.427", "O 3.801 5.529 50.063", "O 0.159 5.871 45.443", "O 2.417 1.874 41.838", "O 3.466 9.273 46.663", "O 2.358 8.128 39.306", "O 6.265 3.383 45.309", "O 4.260 5.010 45.448", "O 4.500 4.187 52.180", "O 5.553 8.087 45.777", "O 1.754 6.851 51.023", "O 5.404 2.706 37.650", "O 1.000 8.007 44.212", "O 3.569 8.573 44.096", "O 4.240 6.879 40.602", "O 2.246 8.014 41.908", "O 1.273 7.821 46.843", "O 4.214 1.937 53.514", "O 4.838 4.687 42.908", "O 0.532 3.670 42.261", "O 4.067 0.094 40.770", "O 3.501 2.323 39.480", "O 3.013 7.598 48.749", "O 1.447 6.064 37.859", "O 4.994 6.032 38.166", "O 4.432 0.700 51.170", "O 0.847 1.618 43.938", "H 0.376 8.357 37.852"]}, "notes_on_the_results": {"warnings": ["At the interface r²SCAN puts H 0.54 eV lower in place of O, so the main values aren't those of its lowest site."]}, "run_times": ["r²SCAN relaxation in our DFT code, 42 runs (174 to 349 atoms): 93 to 2,867 s each on 16 vCPUs (AMD EPYC).", "search of the dopant's sites with the learned potential PET-MAD (174 atoms): 1,799 s on 16 vCPUs (AMD EPYC).", "r²SCAN single point in our DFT code, 21 runs (2 to 349 atoms): 4 to 467 s each on 16 vCPUs (AMD EPYC).", "r²SCAN single point in our DFT code, 9 runs (174 to 349 atoms): 243 to 452 s each on 32 vCPUs (AMD EPYC).", "HSE06 single point in our DFT code, 5 runs (174 to 175 atoms): 136 to 162 s each on 32 vCPUs (AMD EPYC).", "HSE06 single point in our DFT code, 4 runs (174 to 175 atoms): 238 to 397 s each on 60 vCPUs (Intel Xeon).", "HSE06 single point in our DFT code, 3 runs (2 to 174 atoms): 7 to 115 s each on 16 vCPUs (AMD EPYC).", "r²SCAN relaxation in our DFT code, 2 runs (349 atoms): 386 to 572 s each on 32 vCPUs (AMD EPYC).", "r²SCAN band edges of a bulk crystal in our DFT code, 2 runs (2 atoms): 4 to 5 s each on 16 vCPUs (AMD EPYC).", "HSE06 band edges of a bulk crystal in our DFT code (2 atoms): 6 s on 16 vCPUs (AMD EPYC)."]}